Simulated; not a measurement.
{"formula": "PbSe", "space_group": "Cmcm", "property": "band gap", "method": {"name": "HSE06, without phonons or spin–orbit coupling, but for the values that name the coupling", "program": "dft", "known_error": "In our tests on 56 compounds of Tl, Pb or Bi, HSE06 without spin–orbit coupling missed the measured gap by 0.5 eV on average, and was usually too wide."}, "notes": ["HSE06's band edges were sought on its k-mesh, at points where the ground state's bands lie at or near their edges, and where its own levels pointed to a narrower gap. So a place that symmetry doesn't fix is usually taken from those bands, and is only rough.", "The change that spin–orbit coupling makes to the gap is from HSE06 made self-consistent with it.", "In our tests on 16 gaps under 4 eV, HSE06 with the coupling was 0.2 eV narrower than measured on average, and it can be 1 eV narrower in an ionic crystal.", "Coordinates of k are in the reciprocal axes of the conventional cell.", "The remaining notes are on the crystal's structure and ground state.", "A real form can lie above another if it is made at high pressure or temperature. DFT can also misrank two forms, as r²SCAN puts rutile above anatase, and hcp Co above bcc."], "structure": {"cell": {"a": 4.276, "b": 11.997, "c": 4.432}, "sites": [["Pb", "4c", 0, 0.1284, 0.25], ["Se", "4c", 0, 0.3624, 0.25]], "relaxed_in": "r²SCAN+rVV10", "starting_structure": "a calculated one from the Materials Project"}, "values": {"band_gap_eV": 1.33, "gap_type": "direct", "valence_top_at": "near k = (0, 1, 0.38)", "conduction_bottom_at": "near k = (0, 1, 0.38)", "least_direct_gap_eV": 1.33, "band_gap_with_spin_orbit_eV": 0.88, "gap_type_with_spin_orbit": "indirect, but nearly direct", "least_direct_gap_with_spin_orbit_eV": 0.89}, "measured": ["Measured on PbSe (NaCl type, Fm-3m): band gap 0.26 eV (at L).", "Measured on PbSe (rocksalt, Fm-3m): band gap 0.26 eV (direct).", "Measured on PbSe (phase not stated): band gap 0.27 eV (300 K, direct, at L point).", "Measured on PbSe (rocksalt, Fm-3m): smallest direct gap 0.29 eV (300 K, direct).", "Measured on PbSe (rocksalt, Fm-3m): smallest direct gap 0.29 eV (300 K)."], "ground_state": {"method": "r²SCAN+rVV10", "program": "dft", "energy_above_hull_meV_per_atom": 35, "band_gap_eV": 1.16, "band_gap_with_spin_orbit_eV": 0.69, "magnetic_order": "none"}, "notes_on_the_results": {"notes": ["The remaining notes are on the crystal's structure and ground state.", "The crystal lies 35 meV per atom above another structure of this formula, a measured one (COD 9011360) in space group Fm-3m."]}, "run_times": {"this_property": ["HSE06 single point with band energies, 2 runs (4 atoms): 10 s (36 k-points, bands at 2 k-points) and 2.2 min (144 k-points, bands at 8 k-points) on 16 vCPUs.", "HSE06+SOC single point with band energies (4 atoms, 36 k-points, bands at 2 k-points): 65 s on 16 vCPUs (Intel Xeon).", "Together these used 56 vCPU-minutes."]}}